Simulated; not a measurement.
{"formula": "Sr3PdZn3", "space_group": "C2/m", "property": "Bader charges", "method": {"name": "r²SCAN, with Bader's analysis of the density", "program": "our DFT code", "known_error": "In our tests on over 100 crystals, our DFT code's and VASP's mean charges of an element differed by 0.01 e in the median, and by about 0.3 e at most, in perchlorates, where our DFT code's match a calculation with all the electrons."}, "notes": ["Sites are numbered by element in the order of the structure's list, and are given only where an element's atoms differ by 0.05 e or more.", "A Bader charge is not an oxidation state: in a salt it's usually smaller, and in an alloy it also counts how the atoms share the space.", "Our own script averages the atoms' charges, and gives any maximum of the density on a bond between two like atoms of a non-metal or metalloid to those atoms.", "Electrons between the atoms, as in an electride, count as an atom's unless the density has a maximum there."], "structure": {"cell": {"a": 11.487, "b": 4.486, "c": 15.725, "beta": 108.16}, "sites": [["Sr", "4i", 0.0252, 0, 0.3897], ["Sr", "4i", 0.1088, 0, 0.9211], ["Sr", "4i", 0.2503, 0, 0.2396], ["Pd", "4i", 0.2685, 0, 0.6116], ["Zn", "4i", 0.3246, 0, 0.462], ["Zn", "4i", 0.4083, 0, 0.9214], ["Zn", "4i", 0.4473, 0, 0.7641]], "relaxed_in": "r²SCAN", "starting_structure": "a calculated one from the Alexandria database"}, "values": {"mean_charges_e": {"Sr": 1.26, "Pd": -1.26, "Zn": -0.84}, "charges_of_unlike_sites_e": {"Sr1": 1.31, "Sr2": 1.23, "Sr3": 1.25, "Zn1": -0.27, "Zn2": -1.22, "Zn3": -1.03}, "mean_basin_volumes_Å3": {"Sr": 22.9, "Pd": 29.4, "Zn": 31.5}}, "ground_state": {"method": "r²SCAN", "program": "our DFT code", "energy_above_hull_meV_per_atom": 13, "magnetic_order": "none"}, "run_times": {"this_property": ["Our DFT code, r²SCAN single point with Bader charges (14 atoms, 288 k-points): 26 s on 16 vCPUs (AMD EPYC)."]}}